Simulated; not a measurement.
{"formula": "CdS", "space_group": "P6_3mc", "property": "point defect", "of": {"defect": "F on S's site"}, "method": {"name": "DD-RSH-CAM supercell at one k-point, with the atoms relaxed from where r²SCAN+rVV10 left them after a search in PBEsol, and corrected for its size, with r²SCAN+rVV10's changes of energy in a larger supercell of 96 atoms", "program": "VASP 6.6.1, with our DFT code for the band gap and the permittivities, and pydefect 0.10.1 for the correction", "known_error": "Seventeen donors' levels were 0.19 eV from measured ones on average, but the six deeper than 0.1 eV were 0.4 off and the worst 1.7; those tests had no larger supercell and no relaxation in the hybrid."}, "notes": ["Charges from +1 to −1 were calculated, in a supercell of 48 atoms whose images lie 10.7 Å apart. There, at one mean-value k-point, away from Γ, VASP relaxed ten defect structures with PBEsol, and then, with r²SCAN+rVV10, the best at each charge that the defect held. A relaxation stops, often at its first step in the second functional, once it is predicted to gain under 4 meV more in the first or 8 meV in the second, and that gain is counted. One that runs out of steps may have up to 50 meV left. The size correction (after Kumagai and Oba) uses a static permittivity of 8.5 to 9.1 by axis.", "Only the nearest neighbours are listed, so longer bonds may be left out.", "The remaining notes are on the crystal's structure and ground state.", "The gap in r²SCAN+rVV10 is typically 20 to 30% too narrow, by our tests."], "structure": {"cell": {"a": 4.145, "c": 6.733}, "sites": [["Cd", "2b", "1/3", "2/3", 0], ["S", "2b", "1/3", "2/3", 0.377]], "relaxed_in": "r²SCAN+rVV10", "starting_structure": "a measured one from the Crystallography Open Database"}, "values": {"host_band_gap_eV": 2.82, "stable_charges": [1, -1], "transition_levels": [{"charges": "+1/-1", "above_valence_band_eV": 2.66, "below_conduction_band_eV": 0.16}]}, "ground_state": {"method": "r²SCAN+rVV10", "program": "our DFT code", "energy_above_hull_meV_per_atom": 0, "magnetic_order": "none"}, "notes_on_the_results": {"notes": ["VASP then relaxed the perfect cell and three of the defect's structures in DD-RSH-CAM, on the same lattice but without dispersion forces. The perfect cell's atoms hardly moved. The valence-band top is the perfect cell's highest level, moved by r²SCAN's step from its k-point to the true top, and the gap of 2.8 eV is DD-RSH-CAM's by our DFT code. DD-RSH-CAM's share of exact exchange falls from 100% at short range to 18% at long range, which is the inverse of the crystal's electronic permittivity, and is half way between at 0.4 Å.", "With r²SCAN+rVV10, VASP also relaxed the states that are stable or nearly so in a larger supercell, of 96 atoms whose images lie 13.5 Å apart, and corrected them likewise. That changed their energies by 0.00 eV at +1, −0.07 eV at 0 and −0.02 eV at −1. DD-RSH-CAM wasn't run in that cell, and its energies at those charges are given the same changes.", "As the Fermi level rises through the gap, the defect's charge goes from +1 to −1. (+1/−1) lies 2.66 eV above the valence-band top and 0.16 eV below the conduction-band bottom. It takes more than one electron at once (negative U), and there the charge 0 lies 0.13 eV higher by a hydrogen-like estimate.", "Counting from the valence-band top, the study from r²SCAN+rVV10's energies, in HSE06's gap of 2.2 eV, has (+1/−1) at 2.03 eV. That puts (+1/−1) 0.20 eV below HSE06's conduction-band bottom.", "At a charge of +1, it has 3 Cd at 2.34 to 2.37 Å, where S had 4 Cd at 2.53 Å, and lies 0.4 Å off the site. At a charge of −1, it has 3 Cd at 2.22 to 2.45 Å, where S had 4 Cd at 2.53 Å, and lies 1.4 Å off the site, and 2 Cd atoms have moved 0.6 to 0.7 Å towards the defect's site.", "The defect's own relaxation in DD-RSH-CAM gained 0.00 eV at +1, 0.00 eV at 0 and 0.02 eV at −1."]}, "run_times": {"this_property": ["Our DFT code, r²SCAN DFPT permittivity and Born charges with their ground state (4 atoms, 196 k-points, 600-point k-mesh for the density and further k-points of its own for the field's response): 41 s on 4 vCPUs (AMD EPYC).", "Our DFT code, RPA@r²SCAN dielectric matrix at one q-point with its ground state (4 atoms, 2×2×2 k-mesh, 899 empty bands, 150 eV screening cutoff): 7 s on 16 vCPUs (AMD EPYC).", "Our DFT code, DD-RSH-CAM single point (4 atoms, 144 k-points): 13 s on 16 vCPUs (AMD EPYC).", "Our DFT code, r²SCAN single point, 2 runs (4 atoms): 6 s (144 k-points) and 8 s (486 k-points) on 4 vCPUs (AMD EPYC).", "Our DFT code, r²SCAN single point with band energies, 3 runs (4 atoms): from 5 s (144 k-points, bands at 3 k-points) to 6 s (245 k-points, bands at 4 k-points) on 4 vCPUs (AMD EPYC), summing to 17 s.", "Our DFT code, HSE06 single point (4 atoms, 144 k-points): 10 s on 16 vCPUs (AMD EPYC).", "Our DFT code, r²SCAN DFPT Γ-point phonons, permittivity and Born charges with their ground state (4 atoms, 196 k-points, 600-point k-mesh for the density and further k-points of its own for the field's response): 61 s on 4 vCPUs (AMD EPYC).", "pydefect, finite-size charge corrections, 13 runs: 2 to 3 s each on 4 vCPUs (Intel Xeon), summing to 29 s.", "Its runs, timed or not, include those on the perfect crystal, and the semilocal search for the defect's structures."]}}